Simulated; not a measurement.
{"formula": "Ni5Zn2Sb", "space_group": "I4/mmm", "property": "relaxed structure and formation energy", "method": {"name": "r²SCAN", "program": "dft", "known_error": "On alloys and other crystals with few anions or none in our tests, it missed measured formation enthalpies by 0.05 eV per atom and volumes by 1.5% on average. Its competing phases and elements may have used any of our builds. Put on one zero, their energies agreed within 0.13 meV per atom in nine of ten, but about one magnetic run in fifty ended in another state."}, "notes": ["A learned potential took the relaxation's first steps, and DFT finished it. No distortion of lower symmetry was looked for, except any that an order of spins or orbitals brings, so the crystal may be unstable against one.", "The values with spin–orbit coupling rest on a further run, with no atom moved. All the others leave it out.", "The hull is built from a list of measured and predicted phases of these elements, in the same method. Most of those were relaxed by a learned potential and then loosely by DFT, which in a few left the potential's cell as it was.", "In our tests the cohesive energies of 22 transition metals missed by 0.4 eV per atom on average, and a compound carries its elements' errors in proportion.", "The states at the Fermi level are averaged over about 0.1 eV.", "A label such as Ni1 counts that element's sites, in the structure's order.", "The formation energy is relative to ferromagnetic fcc Ni, hcp Zn and rhombohedral Sb.", "Our list of phases has no other structure of this formula, so none was compared."], "values": {"formation_energy_eV_per_atom": -0.164, "energy_above_hull_meV_per_atom": 27, "cohesive_energy_eV_per_atom": 3.76, "band_gap_eV": 0.0, "states_at_fermi_level_per_eV_per_atom": 0.52, "unenhanced_sommerfeld_coefficient_mJ_per_K2_per_mol_of_atoms": 1.23, "density_g_per_cm3": 9.38, "volume_Å3_per_atom": 12.08, "magnetic_order": "none", "formation_energy_with_spin_orbit_eV_per_atom": -0.162, "band_gap_with_spin_orbit_eV": 0.0, "states_at_fermi_level_with_spin_orbit_per_eV_per_atom": 0.52, "dimensions_of_bonding": 3, "is_polar": false, "nearest_neighbours_Å": {"Ni–Zn": 2.47, "Ni–Ni": 2.59, "Ni–Sb": 2.59}, "neighbours": {"Ni1": "8 Ni at 2.59 Å and 4 Sb at 2.63 Å [cuboctahedron]", "Ni2": "4 Zn (2 at 2.47 and 2 at 2.54 Å), 6 Ni (2 at 2.59 and 4 at 2.63 Å) and 2 Sb at 2.59 Å [cuboctahedron]", "Zn": "8 Ni (4 at 2.47 and 4 at 2.54 Å) and 4 Zn at 2.64 Å [cuboctahedron]", "Sb": "12 Ni (8 at 2.59 and 4 at 2.63 Å) [cuboctahedron]"}, "shortest_distances_of_other_pairs_Å": {"Zn–Sb": 3.53, "Sb–Sb": 3.72}, "lowest_mixture_of_other_formulas": [{"formula": "NiZn", "space_group": "P4/mmm", "share_of_atoms": 0.5, "formation_energy_eV_per_atom": -0.254, "structure_is_from": "the Materials Project"}, {"formula": "NiSb", "space_group": "P6_3/mmc", "share_of_atoms": 0.25, "formation_energy_eV_per_atom": -0.255, "structure_is_from": "the Materials Project"}, {"formula": "Ni", "share_of_atoms": 0.25}], "energy_above_that_mixture_meV_per_atom": 27}, "structure": {"cell": {"a": 3.724, "c": 13.932}, "sites": [["Ni", "2a", 0, 0, 0], ["Ni", "8g", 0, 0.5, 0.1295], ["Zn", "4e", 0, 0, 0.2465], ["Sb", "2b", 0, 0, 0.5]], "relaxed_in": "r²SCAN", "before_relaxation": {"source": "a calculated one from the Alexandria database", "space_group": "I4/mmm", "cell": {"a": 3.766, "c": 14.171}, "sites": [["Ni", "2a", 0, 0, 0], ["Ni", "8g", 0, 0.5, 0.129], ["Zn", "4e", 0, 0, 0.2466], ["Sb", "2b", 0, 0, 0.5]]}}, "notes_on_the_results": {"notes": ["The relaxed crystal is itself among the listed phases, one from Alexandria.", "No lower state came from starting with parallel spins."]}, "run_times": {"relaxation_and_ground_state": ["The learned potential PET-OMat, first guess at the structure, which DFT may not use (8 atoms): 11 s on 4 vCPUs (AMD EPYC).", "r²SCAN single point, 5 runs (8 atoms): from 8 s (400 k-points, light settings) to 15 s (1,125 k-points) on 4 vCPUs (AMD EPYC), summing to 59 s.", "r²SCAN relaxation (8 atoms, 400 k-points, 6 steps): 16 s on 4 vCPUs (AMD EPYC).", "r²SCAN single point with band energies (8 atoms, 512 k-points, bands at 223 k-points): 22 s on 4 vCPUs (AMD EPYC).", "r²SCAN single point with density of states (8 atoms, 243 k-points, 1,944-point k-mesh for the density of states): 17 s on 4 vCPUs (AMD EPYC).", "r²SCAN+SOC single point with density of states (8 atoms, 243 k-points, 1,944-point k-mesh for the density of states): 20 s on 16 vCPUs (AMD EPYC).", "Together these used 14 vCPU-minutes."]}}